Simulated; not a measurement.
{"formula": "NaBa4Sb3O12", "space_group": "Im-3m", "property": "the electronic and static permittivities, Born charges and optical vibrations at Γ", "method": {"name": "the dielectric response, starting from the crystal as relaxed in r²SCAN+D4", "program": "our DFT code", "run_in": "r²SCAN+D4", "as_run": ["Our DFT code calculated the response to a field by perturbation theory in r²SCAN, and the vibrations at Γ from displacements in r²SCAN+D4, for the relaxed crystal."], "by_quantity": ["birefringence: r²SCAN, of the electrons alone, at long wavelengths; in size", "electronic permittivity: r²SCAN", "refractive index: r²SCAN, of the electrons alone, at long wavelengths"], "in_general": "Perturbation theory gives the electronic permittivity and, except in most magnets, the Born charges. Where it can't take the ground state's functional, another stands in. Harmonic vibrations give the ions' part. Against measurements, r²SCAN's electronic permittivity was typically 5% off (HSE06's 2%), at worst 31% high or 66% low, and the top frequency 3%. Across 120 crystals, r²SCAN's static permittivity was typically 4% off below 20, and 21% above. Our DFT code gives the electrons' response and force constants. A repeat uses VASP. Our own scripts take slopes where runs give only forces or Berry phases, impose symmetry and sum rules, find the modes, and apply Gonze and Lee's formulas."}, "notes": ["Our DFT code calculated the response to a field by perturbation theory in r²SCAN, and the vibrations at Γ from displacements in r²SCAN+D4, for the relaxed crystal."], "structure": {"cell": {"a": 8.278}, "sites": [["Na", "2a", 0, 0, 0], ["Ba", "8c", 0.25, 0.25, 0.25], ["Sb", "6b", 0, 0.5, 0.5], ["O", "12d", 0.25, 0, 0.5], ["O", "12e", 0.272, 0, 0]], "relaxed_in": "r²SCAN+D4", "starting_structure": "a measured one from the Crystallography Open Database"}, "values": {"electronic_permittivity": "3.98 (in r²SCAN)", "static_permittivity": 22.0, "refractive_index": "1.995 (in r²SCAN)", "birefringence": "0 (in r²SCAN)", "lowest_optical_vibration_at_Γ_in_cm⁻¹": 64, "highest_vibration_at_Γ_without_the_longitudinal_shift_in_cm⁻¹": 756, "highest_vibration_at_Γ_with_the_longitudinal_shift_in_cm⁻¹": 779}, "notes_on_the_results": {"notes": ["Electronic permittivity ε∞, with the ions held: 3.98. Well below the gap and above the vibrations, the mean gives a refractive index of 1.995.", "Born charges in e, as means over directions: Na +1.21, Ba +2.75 (principal values +2.34, +2.95 and +2.95), Sb +4.85 (principal values +3.39, +5.57 and +5.57), O1 −2.45 (principal values −3.90, −1.72 and −1.72), O2 −2.01.", "Static permittivity, with the ions free and the cell held: 22.0. Of the 18.0 that the ions add to the mean, 7.78 comes from the vibration at 217 cm⁻¹ (kinetic energy 77% O and 22% Sb), 3.83 from that at 133 cm⁻¹ (55% Ba, 29% Sb and 15% O) and 2.12 from that at 96 cm⁻¹ (87% Ba). The polar vibrations' mean frequency, weighted by what each adds and taken over inverse squares, is 159 cm⁻¹.", "Optical vibrations at Γ, without the longitudinal shift, run from 64 to 756 cm⁻¹, and number 57. The lowest one's kinetic energy is 100% Ba, and the highest one's 84% O and 16% Sb. With the field that a long polar wave brings, the highest frequency in any direction is 779 cm⁻¹."]}, "run_times": {"this_calculation": ["Our DFT code, r²SCAN+D4 finite-difference Γ-point phonons with their ground state (20 atoms, 4×4×4 k-mesh): 68 s on 16 vCPUs (AMD EPYC).", "Our DFT code, r²SCAN DFPT permittivity and Born charges with their ground state (20 atoms, 4×4×4 k-mesh, 4×4×4 k-mesh for the field's response in a reduced basis): 3.0 min on 16 vCPUs (AMD EPYC).", "Together these used 67 vCPU-minutes."]}}